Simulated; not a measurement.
{"formula": "K", "space_group": "Im-3m", "property": "the elastic constants, and the bulk, shear and Young's moduli", "method": {"name": "small strains, starting from the crystal as relaxed in BLYP", "program": "our DFT code", "run_in": "BLYP", "as_run": ["Our DFT code strained the relaxed crystal, in BLYP."], "by_quantity": ["elastic constant C₁₁, elastic constant C₁₂, elastic constant C₁₃, elastic constant C₃₃, elastic constant C₄₄, elastic constant C₆₆: BLYP; from a calculation that gave no moduli"], "in_general": "The cell is strained slightly along each independent direction, its atoms are relaxed, and the elastic constants are read from the stresses, in the ground state's own method and magnetic order. The moduli are Hill's means for a dense polycrystal at 0 K. They say how a perfect crystal gives at first, and nothing of when it yields or breaks. Our DFT code, VASP or ABINIT gives the forces and stresses, and our own scripts fit the constants to them. Outside our DFT code they also relax the atoms, and they correct VASP's stress for its cutoff."}, "notes": ["Our DFT code strained the relaxed crystal, in BLYP."], "caution": "Some of these results are doubtful; see the notes after them.", "structure": {"cell": {"a": 5.328}, "sites": [["K", "2a", 0, 0, 0]], "relaxed_in": "BLYP", "starting_structure": "a measured one from the Crystallography Open Database"}, "values": {"bulk_modulus_in_GPa": null, "shear_modulus_in_GPa": null, "Young's_modulus_in_GPa": null}, "notes_on_the_results": {"notes": ["Elastic constants in GPa (atoms relaxed under strains of about 2%): C₁₁ = 3.4, C₁₂ = 3.1, C₄₄ = 2.3.", "Hill's mean would give a bulk modulus of 3.2 GPa and a shear modulus of 0.9 GPa. Those may be far off, and don't count as results, since a strain in the proportions ε₁ = ε₂ = −0.5, ε₃ = 1 costs too little to tell whether the crystal is mechanically stable."]}, "run_times": {"this_calculation": ["Our DFT code, BLYP relaxation in a fixed cell for the elastic constants, 2 runs (1 atom, 18×18×18 k-mesh, 1 step): 6 s each on 4 vCPUs (AMD EPYC)."]}}